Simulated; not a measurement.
{"formula": "KPb2", "space_group": "P6_3/mmc", "property": "Bader charges", "method": {"name": "r²SCAN, with Bader's analysis of the density", "program": "our DFT code", "known_error": "In our tests on over 100 crystals, our DFT code's and VASP's mean charges of an element differed by 0.01 e in the median, and by about 0.3 e at most, in perchlorates, where our DFT code's match a calculation with all the electrons."}, "notes": ["Sites are numbered by element in the order of the structure's list, and are given only where an element's atoms differ by 0.05 e or more.", "A Bader charge is not an oxidation state: in a salt it's usually smaller, and in an alloy it also counts how the atoms share the space.", "Our own script averages the atoms' charges, and gives any maximum of the density on a bond between two like atoms of a non-metal or metalloid to those atoms.", "Electrons between the atoms, as in an electride, count as an atom's unless the density has a maximum there.", "The values leave out spin–orbit coupling."], "values": {"mean_charges_e": {"K": 0.74, "Pb": -0.37}, "charges_of_unlike_sites_e": {"Pb1": -0.33, "Pb2": -0.39}, "mean_basin_volumes_Å3": {"K": 23.9, "Pb": 40.9}}, "structure": {"cell": {"a": 6.714, "c": 10.832}, "sites": [["K", "4f", "1/3", "2/3", 0.0651], ["Pb", "2a", 0, 0, 0], ["Pb", "6h", 0.8332, 0.6664, 0.25]], "relaxed_in": "r²SCAN", "starting_structure": "a measured one from the Crystallography Open Database"}, "ground_state": {"method": "r²SCAN", "program": "our DFT code", "energy_above_hull_meV_per_atom": 13, "magnetic_order": "none"}, "run_times": {"this_property": ["Our DFT code, r²SCAN single point with Bader charges (12 atoms, 320 k-points): 28 s on 4 vCPUs (AMD EPYC)."]}}